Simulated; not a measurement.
{"formula": "CaScMo2O8", "space_group": "I-4", "property": "piezoelectric response", "method": {"name": "r²SCAN+U (U = 2.7 eV on Mo), from the Berry phases and stresses of strained cells, the Born charges and the vibrations at Γ, at 0 K", "program": "dft", "known_error": "In our tests of r²SCAN on three crystals like wurtzite, d₃₃ was 2 to 20% from the measured one, and a soft crystal's coefficients, or those whose electrons' and atoms' parts largely cancel, can be much further off; none of those tests was on a magnet."}, "notes": ["The coefficients are the independent ones of one domain, in Voigt's notation, with x along a and y in the plane of a and b. e is for a held strain, and d for a free crystal. Both change sign in the inverted crystal.", "The remaining notes are on the crystal's structure and ground state.", "The gap in r²SCAN+U may be too narrow, but a U on Mo or W can also open a gap in a crystal that is really a metal.", "r²SCAN+U can choose the wrong magnetic order, or give one to a crystal that really has none.", "A U can give moments to a compound with one d electron that really has none, as it does the metal SrVO₃, and VO₂, whose ions really pair."], "values": {"largest_longitudinal_e_C_per_m2": null, "largest_longitudinal_d_pC_per_N": null, "largest_shear_d_pC_per_N": null, "size_of_hydrostatic_d_pC_per_N": null, "largest_longitudinal_g_mV_m_per_N": null, "largest_thickness_coupling_k2_percent": null, "largest_shear_thickness_coupling_k2_percent": null, "largest_clamped_film_e31f_C_per_m2": null, "largest_harvesting_figure_GPa": null, "e_C_per_m2": null, "d_pC_per_N": null}, "structure": {"cell": {"a": 5.067, "c": 11.047}, "sites": [["Ca", "2a", 0, 0, 0], ["Sc", "2c", 0, 0.5, 0.25], ["Mo", "2b", 0, 0, 0.5], ["Mo", "2d", 0, 0.5, 0.75], ["O", "8g", 0.1648, 0.2445, 0.4123], ["O", "8g", 0.1895, 0.761, 0.8288]], "relaxed_in": "r²SCAN+U (U = 2.7 eV on Mo)", "starting_structure": "a calculated one from the Alexandria database"}, "ground_state": {"method": "r²SCAN+U", "program": "dft", "energy_above_hull_meV_per_atom": 64, "magnetic_order": "antiferromagnetic"}, "notes_on_the_results": {"notes": ["No reliable coefficients were found. With the atoms free, the lowest eigenvalue of the elastic constants, which counts a shear's constant twice, is −2.9 GPa. That rests on the vibration at 102 cm⁻¹, a small error in which would change it greatly, so the calculation can't tell whether the crystal is mechanically stable. The lowest eigenvalue belongs to a strain in the proportions ε₁ = −0.2, ε₂ = 0.2, ε₆ = 1, with x along a and y in the plane of a and b. What the strained cells gave in r²SCAN+U follows. Those numbers are for a cell that is held in this shape, and don't count as results. Elastic constants, with the atoms free and no field: C₁₁ = 230, C₁₂ = 127, C₁₃ = 60.6, C₃₃ = 155, C₄₄ = 28.6, C₆₆ = 5.9 and C₁₆ = 19.7 GPa. Piezoelectric stress coefficients, with x along a and y in the plane of a and b: e₁₄ = −0.20, e₁₅ = 0.16, e₃₁ = −0.43 and e₃₆ = 0.29 C/m²."]}, "run_times": {"this_property": ["r²SCAN+U finite-difference Γ-point phonons with their ground state (24 atoms, 64 k-points, spin-polarised): 44 min on 16 vCPUs (Intel Xeon).", "r²SCAN+U single point with Berry-phase polarisation, 86 runs (24 atoms, spin-polarised): from 24 s (90 k-points) to 84 s (140 k-points) on 16 vCPUs, summing to 78 min.", "HSE06 single point (24 atoms, 18 k-points, spin-polarised): 6.1 min on 16 vCPUs (Intel Xeon).", "HSE06 DFPT permittivity and Born charges with their ground state (24 atoms, 18 k-points, further k-points of its own for the field's response, spin-polarised): 10 min on 32 vCPUs (Intel Xeon).", "Together these used 40 vCPU-hours."]}}